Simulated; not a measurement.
{"formula": "LaSiP3", "space_group": "P2_1/c", "property": "point defect", "of": {"defect": "Ge on P's site", "site": ["P", "4e", 0.1601, 0.058, 0.4555]}, "method": {"name": "r²SCAN supercell at one k-point, searched from several starting structures in PBEsol, corrected for its size, and set against HSE06's band edges", "program": "VASP 6.6.1, with our DFT code for the band edges and the permittivity, and pydefect 0.10.1 for the correction", "known_error": "Twenty-four acceptors' levels were 0.26 eV from measured ones on average, and mostly too deep; formation energies were 0.5 eV off for Schottky and Frenkel pairs, nearly all in halides, and a like calculation of neutral oxygen vacancies was 0.8 eV off."}, "caution": "Some of these results are doubtful; see the notes after them.", "values": {"host_band_gap_eV": 1.27, "stable_charges": [1, 0, -1], "transition_levels": [{"charges": "+1/0", "above_valence_band_eV": 0.25, "below_conduction_band_eV": 1.02}, {"charges": "0/-1", "above_valence_band_eV": 0.45, "below_conduction_band_eV": 0.83}], "formation_energy_with_fermi_level_at_valence_band_top_eV": {"+1": 0.64, "0": 0.89, "-1": 1.34}, "formation_energy_with_fermi_level_in_mid_gap_eV": 0.7, "growth_for_these_energies": {"favours_the_defect": "most", "chemical_potentials_from_elements_at_0_K_eV": {"Ge": 0.0, "P": -0.34}, "in_equilibrium_with": ["elemental Ge", "solid LaP from the Materials Project", "solid SiP from the Materials Project"]}, "unpaired_electrons": {"+1": 0, "0": 1, "-1": 0}, "capture_of_a_carrier": {"charge_before": 0, "captures": "electron", "zero_phonon_line_eV": 0.83, "relaxation_energy_eV": 0.2, "mean_phonon_energy_meV": 34, "huang_rhys_factor": 5.9, "classical_barrier_to_nonradiative_capture_eV": 0.5, "emission_peak_if_radiative_eV": 0.63, "emission_width_at_300_K_eV": 0.25}}, "structure": {"cell": {"a": 4.359, "b": 12.88, "c": 7.904, "beta": 93.62}, "sites": [["La", "4e", 0.1724, 0.1876, 0.0402], ["Si", "4e", 0.4724, 0.5542, 0.82], ["P", "4e", 0.1601, 0.058, 0.4555], ["P", "4e", 0.3213, 0.7099, 0.7429], ["P", "4e", 0.3321, 0.526, 0.3986]], "relaxed_in": "r²SCAN", "starting_structure": "a calculated one from the Open Quantum Materials Database"}, "ground_state": {"method": "r²SCAN", "program": "our DFT code", "energy_above_hull_meV_per_atom": 5, "magnetic_order": "none"}, "notes_on_the_results": {"notes": ["Charges from +1 to −1 were calculated, in a supercell of 80 atoms whose images lie 11.4 Å apart. There, at one mean-value k-point, away from Γ, VASP relaxed eleven defect structures with PBEsol, and then, with r²SCAN, the best at each charge that the defect held. A relaxation stops, often at its first step in the second functional, once it is predicted to gain under 4 meV more in the first or 8 meV in the second, and that gain is counted. One that runs out of steps may have up to 50 meV left. The size correction (after Kumagai and Oba) uses a static permittivity of 17.0 to 19.3 by axis. Of three sites it is on the one that is lowest at a charge of −1, by 0.61 and 0.99 eV in PBEsol. Its other charges were started only there, and on another site its levels may differ.", "Aligned by the mean electrostatic potential, HSE06's valence-band top lies 0.26 eV below r²SCAN's, and its conduction-band bottom 0.04 eV above r²SCAN's, whose gap is 0.97 eV with the supercell's settings. Unless it is said below, a deep level stays put while those edges move, so its depth changes by that edge's shift.", "At a charge of −1, it has 1 P at 2.36 Å and 2 Si at 2.39 to 2.44 Å, where P had 1 P at 2.19 Å and 2 Si at 2.31 Å. At a charge of 0, with one unpaired electron and 38% of the atoms' spin on one Ge and one P, it has 1 P at 2.33 Å and 2 Si at 2.45 Å, where P had 1 P at 2.19 Å and 2 Si at 2.31 Å. At a charge of +1, it has 1 P at 2.31 Å and 2 Si at 2.47 Å, where P had 1 P at 2.19 Å and 2 Si at 2.31 Å.", "At a charge of 0 the defect can capture an electron from the conduction-band bottom, which frees 0.83 eV. The atoms then move, by 1.9 amu^½ Å in mass-weighted distance, and give 0.20 eV to phonons, so the emission peaks at 0.63 eV. Of that relaxation, 0.05 eV is the correction for the cell's size, mostly for the ions' polarisation beyond it. The motion and its forces are only those within the cell. By the forces that set off that motion, the phonons' mean energy is 34 meV, and so the Huang–Rhys factor is 5.9. That makes the band 0.19 eV wide at half its height in the cold, and 0.25 eV at 300 K. The two states' parabolas cross 0.50 eV up, which is the classical barrier to capture without light. Any error in HSE06's gap passes into these energies. Stiff modes rule the phonons' mean energy, so the Huang–Rhys factor is a lower bound. In our tests in GaN, this method's emission peaks were 0.15 to 0.9 eV too low.", "Much of the conduction-band bottom lies on La, whose 4f levels r²SCAN misplaces, so the defect's levels are less sure than usual.", "The level (+1/0) lies inside r²SCAN's own valence band, and would leave the gap if it moved with that edge to HSE06's. The charge 0 is stable by only 0.10 eV, which is within this method's error, so it may not be stable at all. Only the nearest neighbours are listed, so longer bonds may be left out.", "The remaining notes are on the crystal's structure and ground state.", "The crystal lies 5 meV per atom above another structure of this formula, one from the Materials Project in space group Pna2_1.", "At its size, the gap in r²SCAN is typically 20 to 40% too narrow, by our tests, and can be under half the real one."]}, "run_times": {"this_property": ["Our DFT code, r²SCAN single point (20 atoms, 24 k-points): 12 s on 4 vCPUs (AMD EPYC).", "Our DFT code, HSE06 single point with band energies (20 atoms, 54 k-points, bands at 5 k-points): 4.9 min on 32 vCPUs (AMD EPYC).", "Our DFT code, r²SCAN single point with band energies (20 atoms, 48 k-points, bands at 4 k-points): 16 s on 4 vCPUs (AMD EPYC).", "Our DFT code, r²SCAN DFPT Γ-point phonons, permittivity and Born charges with their ground state (20 atoms, 56 k-points, further k-points of its own for the field's response): 2.0 min on 16 vCPUs (AMD EPYC).", "pydefect, finite-size charge corrections, 43 runs: 2 to 6 s each on 4 vCPUs, summing to 2.3 min.", "Its runs, timed or not, include those on the perfect crystal, and any on an element, but not those behind its hull of competing phases."]}}